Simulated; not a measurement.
{"what": "Modifying a surface, as before an etch: added HF, on bare α-Al₂O₃(1-102)", "coverage": "15 HF molecules in the cell, which is 12.3 per nm², or 3 for each (1×1) cell of the unreconstructed face", "series": "The coverage changes, through 1, 2, 5, 8, 10 and 15 in the cell.", "method": "Plane-wave PAW DFT in our DFT code, with a smooth cutoff centred on 570 eV, a Γ-centred 2×2 mesh, a dipole correction, and Gaussian smearing of 0.02 eV, extrapolated to zero. Slabs and gases were relaxed in r²SCAN+rVV10. RPBE, rev-vdW-DF2 and HSE06 are single points on the r²SCAN+rVV10 structures and lattice, and of those only rev-vdW-DF2 has dispersion. The cell keeps the untreated lattice, so a modified layer can be strained. Energies have no zero-point, thermal or spin–orbit terms, and none is a barrier. Each slab's energy had a search for lower electronic states, spin-polarised ones included (a lighter one in HSE06). Each gas is the lowest of a few shapes, in each functional's own lowest spin, which needn't be the measured ground state.", "starting_surface": "Al₆₀O₉₀, over 121.7 Å². The slab was cut from the bulk crystal, with 3 layers of five planes, of which the lowest is held. Its back is bare and relaxed.", "search": "Basin hopping with short anneals, on the learned potentials PET-MAD-XS and PET-MAD-S (1.6), which have no spin, tried 29,344 structures, with the added atoms on the surface, in its bonds and beneath it. From the lowest, 200 more were tried on another learned potential. The lowest structures with other added elements were also tried here, first on a learned potential. The surface's own atoms could move, but none was added or lost. A structure didn't count if a molecule had come off (but for a hydride that hydrogen bonds hold), if two like added atoms had bonded, if one lay among the held atoms, or if it stood over 6 Å above the starting top. DFT calculated 20 of them and relaxed 16, with PET-MAD-S choosing the optimiser's steps. The lowest in this cell needn't be the real surface's form, nor one that it can reach.", "known_errors": "This surface's values haven't been checked against measurements. On elemental metals, r²SCAN+rVV10 overbound 14 measured adatoms by a mean 12% of their bonds (0.41 eV), and RPBE erred by 5%. Against nine measured enthalpies of reactions among main-group gases, the bare electronic energies were off by a mean 2% (0.16 eV) in r²SCAN+rVV10, 8% in RPBE, 5% in rev-vdW-DF2 and 2% in HSE06. Against four of tungsten's fluorides, which also lack spin–orbit coupling, r²SCAN+rVV10 overbound by a mean 7% (0.9 eV). Removal energies haven't been checked against measurements, and aren't etch rates. They can jump by several eV between coverages, with how well the hole heals. Of about 1,600 whose remaining atoms another calculation also reached, a fifth were over 10% lower with the rest in its lowest known form. RPBE's removal energies can be far below the others'. In one test each on Si, TiN and HfO₂, relaxing the slabs in RPBE at its own volume raised them by 1, 5 and 19% (up to 0.65 eV), which closed under a fifth of that difference. A second search, twice as hard and from another seed, ended over 0.05 eV a cell above or below the first in 3 of 78 plain overlayers, and in 33 of 76 rebuilt layers. Those 33 differed by a median 3% of the mean reaction energy (0.04 eV), and four by over 10%. On the same structures and one k-point, VASP differed from our DFT code by a mean 0.7% in both 173 reaction energies (0.01 eV) and 100 removal energies (0.03 eV). Lower structures can still have been missed. A rebuilt layer's shift of levels depends on the structure that its search ended in, which all the methods share. In 76 such layers a second search moved it by a mean 22% (0.24 eV) in r²SCAN+rVV10, and by up to 2 eV, with a change of sign. It moved 78 plain overlayers' shifts by a mean 4%, and seven of those by 0.05 to 0.5 eV.", "lowest_structure_in_r²SCAN+rVV10": "Back bonds broken in the cell: 20. Added atoms that lie beneath a neighbour, other than H on N, O or a halogen: 3. Atoms other than H, N, O, S and halogens that lie over 1.2 Å from the starting places that they best match: 2 Al (up to 3.8 Å; 1 lifted by over 1.5 Å, and at most 2.8). Still whole: 0 of the 15 HF. New bonds among the surface's own atoms: 2 Al–O. Formed, and still on the surface: 5 H₂O (3 bonded to an atom of the surface).", "reaction_energies_eV (negative is downhill)": [{"reaction": "HF(g) → HF(surface, split or whole)", "mean_from_the_starting_surface": {"r²SCAN+rVV10": -1.79, "RPBE": -1.23, "rev-vdW-DF2": -1.6, "HSE06": -1.52}, "methods_on_its_sign": "they agree", "mean_from_10_to_15_in_the_cell": {"r²SCAN+rVV10": -0.88, "RPBE": -0.58, "rev-vdW-DF2": -0.76, "HSE06": -0.7}}], "taking_off_an_atom": {"about": "The energy to take one atom of the surface into the gas, alone or with ligands from within 5 Å. PET-MAD-S ranked up to 12 unlike atoms that have enough within that reach, mostly with only their own and the nearest others, and DFT relaxed what the easiest of those left behind. That had no further search, so each value is an upper bound on its reaction's energy in this cell. A lone atom was taken from a modified site. Bonds and moves are net changes, since a like atom can drop into the hole. Only these products were tried.", "from_this_surface": [{"leaves_as": "AlF₃(g)", "its_unpaired_electrons_in_r²SCAN+rVV10": 0, "energy_eV": {"r²SCAN+rVV10": 2.9, "RPBE": 1.28, "rev-vdW-DF2": 2.35, "HSE06": 2.16}, "methods_on_the_sign": "they agree", "bonds_cut": {"Al–F": 2}, "its_ligands": "It had 3 of its 3 ligands already.", "atoms_tried": 5, "largest_move_of_the_rest_Å": 0.89}, {"leaves_as": "H₂O(g)", "its_unpaired_electrons_in_r²SCAN+rVV10": 0, "energy_eV": {"r²SCAN+rVV10": 0.86, "RPBE": 0.43, "rev-vdW-DF2": 0.8, "HSE06": 0.64}, "methods_on_the_sign": "they agree", "its_ligands": "It had 2 of its 2 ligands already.", "atoms_tried": 10, "largest_move_of_the_rest_Å": 0.07}]}, "the_modified_layer": {"about": "All in r²SCAN+rVV10, as means over each group. For the surface's own atoms, two numbers are the values before and after the modification. Bonds are judged by distance. A back bond joins two of the starting surface's atoms, other than H and terminal groups, and counts as broken once it's 25% longer or another atom has gone into it. ICOHP (more negative for a stronger covalent bond, and not a bond energy) and the bond order ICOBI come from our DFT code's own, still provisional projection, and compare only between bonds of the same elements. Bader's charges are left out where their basins are in doubt. Löwdin's depend on the projection, and show only trends.", "added_atoms": [{"atoms": "7 F, bonded to 1 Al", "height_over_those_Å": 1.12, "Bader_charge_e": -0.87, "Löwdin_charge_e": -0.55, "F–Al": {"length_Å": 1.714, "range_Å": [1.66, 1.74], "ICOHP_eV": -6.9, "ICOBI": 0.52}}, {"atoms": "3 F, bonded to 3 Al", "height_over_those_Å": 0.84, "Bader_charge_e": -0.92, "Löwdin_charge_e": -0.44, "F–Al": {"length_Å": 1.975, "range_Å": [1.81, 2.1], "ICOHP_eV": -3.61, "ICOBI": 0.26}}, {"atoms": "2 F, bonded to 2 Al, with at least one of those over 0.6 Å above it", "height_over_those_Å": 0.03, "Bader_charge_e": -0.9, "Löwdin_charge_e": -0.47, "F–Al": {"length_Å": 1.833, "range_Å": [1.77, 1.91], "ICOHP_eV": -5.07, "ICOBI": 0.37}}, {"atoms": "2 F, bonded to 2 Al", "height_over_those_Å": 1.0, "Bader_charge_e": -0.91, "Löwdin_charge_e": -0.46, "F–Al": {"length_Å": 1.853, "range_Å": [1.79, 1.93], "ICOHP_eV": -4.84, "ICOBI": 0.34}}, {"atoms": "1 F, bonded to 3 Al, with at least one of those over 0.6 Å above it", "height_over_those_Å": 0.45, "Bader_charge_e": -0.92, "Löwdin_charge_e": -0.43, "F–Al": {"length_Å": 1.961, "range_Å": [1.86, 2.05], "ICOHP_eV": -3.63, "ICOBI": 0.26}}, {"atoms": "15 H, bonded to 1 O", "height_over_those_Å": 0.42, "Bader_charge_e": 0.65, "Löwdin_charge_e": 0.42, "H–O": {"length_Å": 0.988, "range_Å": [0.96, 1.09], "ICOHP_eV": -8.99, "ICOBI": 0.72}}], "lowest_and_highest_added_atom_over_the_starting_top_Å": [-0.44, 3.74], "mean_distance_to_the_nearest_like_added_atom_Å": {"H": 1.92, "F": 2.59}, "the_surface's_atoms": [{"atoms": "8 Al, bonded to 1 F of the added atoms", "rise_Å": -0.02, "Bader_charge_e": [2.59, 2.6], "change_of_Löwdin_charge_e": 0.0, "back_bonds_an_atom": {"before": 5.6, "kept": 5.0, "broken": 0.6}, "kept_back_bonds": {"to": "O", "length_Å": [1.902, 1.883], "ICOHP_eV": [-4.74, -5.02], "ICOBI": [0.418, 0.426]}}, {"atoms": "5 Al, bonded to 2 F of the added atoms", "rise_Å": 0.13, "Bader_charge_e": [2.58, 2.61], "change_of_Löwdin_charge_e": 0.0, "back_bonds_an_atom": {"before": 5.0, "kept": 4.0, "broken": 1.0}, "kept_back_bonds": {"to": "O", "length_Å": [1.894, 1.913], "ICOHP_eV": [-4.65, -4.57], "ICOBI": [0.424, 0.385]}}, {"atoms": "1 Al, bonded to 4 F of the added atoms", "rise_Å": 1.25, "Bader_charge_e": [2.58, 2.62], "change_of_Löwdin_charge_e": 0.08, "back_bonds_an_atom": {"before": 5.0, "kept": 0.0, "broken": 5.0, "new": {"O": 2.0}}}, {"atoms": "1 lifted Al, bonded to 5 F of the added atoms", "rise_Å": 2.79, "Bader_charge_e": [2.58, 2.64], "change_of_Löwdin_charge_e": 0.19, "back_bonds_an_atom": {"before": 5.0, "kept": 0.0, "broken": 5.0}}, {"atoms": "5 O, bonded to 1 H of the added atoms", "rise_Å": 0.05, "Bader_charge_e": [-1.71, -1.52], "change_of_Löwdin_charge_e": 0.14, "back_bonds_an_atom": {"before": 3.2, "kept": 2.6, "broken": 0.6, "new": {"Al": 0.2}}, "kept_back_bonds": {"to": "Al", "length_Å": [1.879, 1.961], "ICOHP_eV": [-5.1, -4.17], "ICOBI": [0.46, 0.352]}}, {"atoms": "3 O, bonded to 2 H of the added atoms", "rise_Å": 1.43, "Bader_charge_e": [-1.7, -1.38], "change_of_Löwdin_charge_e": 0.2, "back_bonds_an_atom": {"before": 3.0, "kept": 1.0, "broken": 2.0}, "kept_back_bonds": {"to": "Al", "length_Å": [1.828, 1.853], "ICOHP_eV": [-5.75, -5.48], "ICOBI": [0.528, 0.459]}}, {"atoms": "2 lifted O, bonded to 2 H of the added atoms", "rise_Å": 2.75, "Bader_charge_e": [-1.7, -1.19], "change_of_Löwdin_charge_e": 0.21, "back_bonds_an_atom": {"before": 3.0, "kept": 0.0, "broken": 3.0}}], "broken_back_bonds_in_the_cell": 20, "held_by_hydrogen_bonds_alone": {"H₂O": 2}}, "levels_eV": {"about": "The edges are the highest filled and lowest empty levels on the mesh, from the vacuum over the top face. The whole slab's are often states of its untreated back, so the upper half's take only levels with a third or more of their weight above about the starting slab's middle, and can jump by 1 eV or more as a level crosses that share. They are a thin slab's, which may be surface states, and aren't the bulk's ionisation energy or electron affinity.", "edges": {"r²SCAN+rVV10": {"before": {"whole_slab": [-6.56, -1.76], "upper_half": [-6.56, -1.76]}, "after": {"whole_slab": [-7.86, -2.98], "upper_half": [-8.05, -1.86]}}, "HSE06": {"before": {"whole_slab": [-7.35, -1.57], "upper_half": [-7.35, -1.57]}, "after": {"whole_slab": [-8.79, -2.93], "upper_half": [-8.97, -1.76]}}}, "rise_of_the_vacuum_level_over_the_held_atoms'_potential": {"r²SCAN+rVV10": 1.28, "RPBE": 1.3, "rev-vdW-DF2": 1.18, "HSE06": 1.41}}, "other_structures": {"others_that_r²SCAN+rVV10_relaxed_to_within_0.01_to_0.2_eV_a_cell": 6, "some_with_other_sites_or_bonds (which needn't be the next lowest)": [{"r²SCAN+rVV10_energy_above_this_one_eV_a_cell": 1.17, "added_atoms": "10 F bonded to 1 Al; 10 H bonded to 1 O; 5 F bonded to 1 H; 5 H bonded to 1 F. Broken bonds of the surface's own: 0."}]}, "structure": {"about": "Relaxed in r²SCAN+rVV10, in Cartesian Å, and without its 80 deepest atoms.", "cell": [[10.798, 0.0, 0.0], [0.674, 11.272, 0.0], [0.0, 0.0, 28.0]], "added": ["F 6.15 3.90 14.73", "H 3.81 6.85 14.41", "H 4.24 8.23 13.95", "F 3.90 2.83 13.60", "H 9.63 9.93 13.56", "F 4.17 5.36 13.40", "F 6.05 7.49 13.32", "H 2.58 7.63 13.27", "H 8.93 8.56 13.24", "H 3.80 1.51 13.04", "H 4.28 11.10 12.77", "H 1.77 6.35 12.64", "H 0.41 3.44 12.64", "H 10.48 2.00 12.63", "F 6.39 5.06 12.36", "F 4.28 9.41 12.36", "F 6.04 2.63 12.35", "F 10.28 0.32 12.35", "F 1.64 4.66 12.35", "F 8.26 6.92 12.24", "H 10.61 9.08 11.89", "H 4.08 6.62 11.88", "H 6.58 11.25 11.82", "H 8.19 4.53 11.82", "F 6.45 8.65 11.07", "F 10.69 6.54 11.06", "F 4.02 4.20 11.02", "F 8.29 2.06 11.02", "F 2.33 11.03 10.99", "H 8.75 10.75 10.56"], "others": ["O 3.47 7.76 14.31", "Al 5.20 3.97 13.38", "O 9.76 9.06 13.18", "O 1.92 7.31 12.47", "O 10.38 2.96 12.41", "O 3.79 0.72 12.40", "Al 6.41 6.75 11.84", "O 4.63 6.96 11.15", "O 11.20 9.19 11.06", "O 8.77 4.66 11.05", "O 6.40 0.25 11.03", "O 2.10 2.38 10.94", "Al 2.25 4.21 10.78", "Al 4.64 8.90 10.75", "Al 11.33 11.13 10.74", "Al 1.52 7.72 10.73", "Al 6.41 2.09 10.70", "Al 3.23 1.05 10.67", "Al 9.85 3.21 10.63", "Al 8.93 6.61 10.61", "O 7.15 6.41 10.12", "O 2.21 6.05 10.07", "O 2.94 8.62 10.07", "O 4.62 10.60 10.03", "O 9.56 10.89 10.03", "O 4.70 1.84 10.00", "O 0.49 4.10 9.99", "O 10.53 1.56 9.98", "O 8.86 8.26 9.96", "O 6.40 3.69 9.94", "Al 7.71 4.65 9.30", "Al 4.65 3.63 9.30", "Al 3.81 6.77 9.29", "Al 5.52 0.05 9.29", "Al 10.25 9.11 9.28", "Al 7.10 8.14 9.28", "Al 1.32 2.36 9.26", "Al 2.82 10.27 9.21", "Al 0.44 5.74 9.20", "Al 8.75 1.29 9.17", "O 5.18 8.11 8.99", "O 0.62 7.66 8.97", "O 0.97 10.37 8.97", "O 9.39 5.83 8.95", "O 8.95 3.18 8.93", "O 6.96 1.30 8.92", "O 2.76 3.62 8.90", "O 2.34 0.86 8.89", "O 7.15 9.89 8.81", "O 4.74 5.38 8.80", "O 3.10 7.31 7.60", "O 9.71 9.58 7.57", "O 7.27 5.08 7.57", "O 4.86 0.54 7.57", "O 0.66 2.80 7.57", "O 3.52 9.97 7.56", "O 7.70 7.73 7.56", "O 1.11 5.49 7.55", "O 9.46 0.97 7.54", "O 5.27 3.22 7.53", "Al 4.61 8.51 7.25", "Al 8.78 6.27 7.23", "Al 1.30 7.42 7.22", "Al 6.33 1.77 7.22", "Al 11.21 10.77 7.21", "Al 2.20 4.02 7.21", "Al 9.65 2.93 7.20", "Al 3.06 0.65 7.20", "Al 7.88 9.67 7.19", "Al 5.45 5.15 7.18"]}, "beyond_DFT": {"method": "The RPA is exact exchange and the random-phase approximation's correlation on PBEsol's orbitals, in our DFT code, as single points without spin on the r²SCAN+rVV10 structures, and rSE adds renormalised single excitations. The slabs have one shifted k-point, or 2×2 where that needed a large correction, and 10 Å or more of vacuum, and the response a cutoff of 200 eV, with our DFT code's own corrections for the mesh and that cutoff. A 2×2 mesh moved three such energies by at most 2%, and six with large corrections by 1 to 22% (about 0.02 eV at most). 400 eV moved three on Si(100) by about 1%. These values haven't been checked against measurements.", "k_mesh": "1×1", "reaction": "HF(g) → HF(surface, split or whole)", "mean_from_the_starting_surface_eV": {"RPA": -1.59, "RPA+rSE": -1.7}}, "second_code": {"method": "r²SCAN+rVV10 single points on the same structures, in our DFT code and in VASP (600 eV), in eV. Both use one k-point, so they compare the codes and aren't converged values.", "HF(g) → HF(surface, split or whole)": {"our DFT code": -1.79, "VASP": -1.79}, "taking off AlF₃(g)": {"our DFT code": 2.9, "VASP": 2.93}}, "run_times": ["r²SCAN+rVV10 relaxation of the starting surface in our DFT code, with other functionals' single points (150 atoms): 1,498 s on 16 vCPUs (Intel Xeon).", "r²SCAN+rVV10 relaxations of a gas in our DFT code, with other functionals' single points, 3 runs (2 to 4 atoms): 85 to 1,851 s each on 8 vCPUs (AMD EPYC).", "relaxations with the treatment undone, on the learned potential PET-MAD-S (1.6): 32 s on 16 vCPUs (Intel Xeon).", "HSE06 single points in our DFT code, from r²SCAN+rVV10's states (150 atoms): 586 s on 32 vCPUs (Intel Xeon).", "basin hopping on the learned potentials PET-MAD-XS and PET-MAD-S (1.6), 2 runs (180 atoms): 8,463 to 11,024 s each on 16 vCPUs (AMD EPYC).", "relaxations with a learned potential, and not DFT, 6 runs (180 atoms): 3 to 69 s each on one shared H100.", "r²SCAN+rVV10 relaxations of a coverage's candidates in our DFT code, with other functionals' single points (180 atoms): 3,096 s on 16 vCPUs (AMD EPYC).", "r²SCAN+rVV10 relaxations of the surfaces that products leave behind, in our DFT code, with other functionals' single points (177 atoms): 2,757 s on 16 vCPUs (Intel Xeon).", "HSE06 single points in our DFT code, from r²SCAN+rVV10's states (180 atoms): 88 s on one H100.", "single point with r²SCAN+rVV10 in our DFT code, 3 runs (150 to 180 atoms): 54 to 199 s each on 16 vCPUs (AMD EPYC, Intel Xeon).", "the RPA on PBEsol's orbitals, in our DFT code, 2 runs (150 to 180 atoms): 64 to 76 s each on one H100.", "the RPA on PBEsol's orbitals, in our DFT code (2 atoms): 10 s on one H200."]}